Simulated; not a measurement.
{"formula": "FeSn2(CN)6", "space_group": "P-3", "property": "spin–orbit splittings at the band edges", "method": {"name": "r²SCAN with spin–orbit coupling", "program": "dft", "known_error": "In our tests on 11 semiconductors with no atom heavier than tellurium, r²SCAN's split-off energies were typically 5% under the measured ones (in Carrier and Wei, arXiv:cond-mat/0403409), while its gaps are usually too narrow, and its spin splittings have had only one test against measurement (Sakano et al., arXiv:1205.3005)."}, "notes": ["The bands, and so the gap, were made self-consistent with spin–orbit coupling, with no atom moved.", "The crystal has an inversion, which with time reversal keeps every level twofold, so no band's spins are split.", "The remaining notes are on the crystal's structure and ground state.", "The gap in r²SCAN+rVV10 is typically 20 to 30% too narrow, by our tests."], "structure": {"cell": {"a": 7.132, "c": 5.217}, "sites": [["Fe", "1a", 0, 0, 0], ["Sn", "2d", "1/3", "2/3", 0.4143], ["C", "6g", 0.0775, 0.2459, 0.8002], ["N", "6g", 0.1217, 0.4038, 0.6859]], "relaxed_in": "r²SCAN+rVV10", "starting_structure": "a calculated one from the Materials Project"}, "values": {"r²SCAN_gap_without_the_coupling_eV": 3.78, "r²SCAN_gap_with_the_coupling_eV": 3.74, "valence_top_at": "A", "conduction_bottom_at": "M", "valence_spin_splitting_meV": 0, "valence_spin_splitting_coefficient_α_eV_Å": 0, "conduction_spin_splitting_meV": 0, "conduction_spin_splitting_coefficient_α_eV_Å": 0}, "ground_state": {"method": "r²SCAN+rVV10", "program": "dft", "energy_above_hull_meV_per_atom": 249, "magnetic_order": "none"}, "notes_on_the_results": {"notes": ["Without the coupling, neither edge is a threefold level that lies clear of the other bands, so no split-off energy is given."]}, "run_times": {"this_property": ["r²SCAN single point, 2 runs (15 atoms): 7 s (48 k-points) and 16 s (162 k-points) on 4 vCPUs (Intel Xeon).", "r²SCAN single point with band energies, 2 runs (15 atoms, 48 k-points, bands at 69 k-points): 9 s each on 4 vCPUs.", "r²SCAN+SOC single point with band energies (15 atoms, 48 k-points, with a search for the band edges over many further k-points): 8 s on 16 vCPUs (AMD EPYC).", "Together these used 4.9 vCPU-minutes."]}}